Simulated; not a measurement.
{"formula": "MoCoGa", "space_group": "I4mm", "property": "orbital make-up of the electronic states", "method": {"name": "r²SCAN, with Löwdin's projections of the states", "program": "our DFT code", "known_error": "In our tests on 61 crystals, our DFT code and VASP agreed within 0.05 eV on a centre and 1 point on a share nine times in ten, but another choice of orbitals often changes a share by 10 to 60% of itself, and typically moves a centre by 0.1 eV, or by 0.3 for an early metal's d and 0.7 for a metal's p."}, "notes": ["Our DFT code projects the states on free atoms' orbitals, made orthogonal by Löwdin's method, and our own script averages over energy, so counts and shares are approximate.", "A shell's centre is the mean energy of the middle 80% of its filled states, over all its element's atoms, and its marks are the means around their 10% and 90% points. Its count includes its share of the bonds, so a formally empty shell has one too.", "Energies are from the Fermi level, and states are counted down to −12 eV, or −17 for Mo 4d, Ga 4s and Ga 4p. A shell may have gaps between its marks, so its centre is a mean and needn't be a level. Weight in a distant band can pull a mark far out, and the centre too.", "Densities of states are of both spins, and are converged to about 5%, except beside narrow peaks and in dips. Those at the Fermi level are averaged over about 0.1 eV, so beside a steep edge they take in its tail.", "The rest of the states lies in shells that aren't named, such as most elements' outer s, or in no orbital, as between the atoms. Most metals' empty p shells aren't projected on, so their neighbours' counts and shares take in part of that weight.", "The remaining notes are on the crystal's structure and ground state.", "r²SCAN puts the magnetic metals Cr, Fe and Co too low in energy beside many of their compounds, so one that has been made can seem unstable, most of all where that element is among its competing phases.", "r²SCAN can give a metal moments that are too large, or that the real one lacks, and can choose the wrong order."], "structure": {"cell": {"a": 2.813, "c": 9.968}, "sites": [["Mo", "2a", 0, 0, 0], ["Co", "2a", 0, 0, 0.3374], ["Ga", "2a", 0, 0, 0.691]], "relaxed_in": "r²SCAN", "starting_structure": "a calculated one from the Alexandria database"}, "values": {"filled_shells": {"Mo 4d": {"electrons_per_atom": 5.3, "centre_eV": -2.69, "lower_mark_eV": -5.2, "upper_mark_eV": -0.6}, "Co 3d": {"electrons_per_atom": 7.9, "centre_eV": -2.19, "lower_mark_eV": -4.1, "upper_mark_eV": -0.7}, "Ga 4s": {"electrons_per_atom": 1.0, "centre_eV": -7.62, "lower_mark_eV": -10.4, "upper_mark_eV": -3.4}, "Ga 4p": {"electrons_per_atom": 2.3, "centre_eV": -4.16, "lower_mark_eV": -8.4, "upper_mark_eV": -1.3}}, "states_at_the_fermi_level_per_eV_per_atom": 0.45, "mean_states_per_eV_per_atom_in_ranges_from_the_fermi_level": {"−1.5 to 0 eV": 1.02, "−0.3 to 0 eV": 0.71, "0 to 0.3 eV": 0.4, "0 to 1.5 eV": 0.7}, "shares_at_the_fermi_level_percent": {"Mo 4d": 47, "Co 3d": 35, "Ga 4p": 11, "Ga 4s": 1, "the rest": 5}, "states_at_the_fermi_level_per_eV_per_atom_of_its_element": {"Mo 4d": 0.64, "Co 3d": 0.47, "Ga 4s": 0.02, "Ga 4p": 0.14}}, "ground_state": {"method": "r²SCAN", "program": "our DFT code", "energy_above_hull_meV_per_atom": 103, "magnetic_order": "antiferromagnetic"}, "notes_on_the_results": {"notes": ["Within 1.5 eV of the Fermi level the density of states, per eV and atom and averaged over about 0.1 eV, is highest (1.78) at −1.40 eV. It stays above half of that from −1.63 to −0.83 eV, which reaches beyond those 1.5 eV. Within 1.5 eV of the Fermi level it is lowest (0.29) at +0.55 eV."]}, "run_times": {"this_property": ["Our DFT code, r²SCAN single point with density of states (6 atoms, 676 k-points, 3,703-point k-mesh for the density of states, spin-polarised): 53 s on 16 vCPUs (AMD EPYC)."]}}